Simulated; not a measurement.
{"formula": "Nb3Mn2Zn", "space_group": "P4/mmm", "property": "relaxed structure and formation energy", "method": {"name": "r²SCAN", "program": "dft", "known_error": "On alloys and other crystals with few anions or none in our tests, it missed measured formation enthalpies by 0.05 eV per atom and volumes by 1.5% on average. Its competing phases and elements may have used any of our builds. Put on one zero, their energies agreed within 0.13 meV per atom in nine of ten, but about one magnetic run in fifty ended in another state."}, "notes": ["A learned potential took the relaxation's first steps, and DFT finished it. No distortion of lower symmetry was looked for, except any that an order of spins or orbitals brings, so the crystal may be unstable against one.", "The hull is built from a list of measured and predicted phases of these elements, in the same method. Most of those were relaxed by a learned potential and then loosely by DFT, which in a few left the potential's cell as it was.", "In our tests the cohesive energies of 22 transition metals missed by 0.4 eV per atom on average, and a compound carries its elements' errors in proportion.", "The states at the Fermi level are averaged over about 0.1 eV.", "A label such as Nb1 counts that element's sites, in the structure's order.", "The formation energy is relative to bcc Nb, antiferromagnetic δ-Mn (lower in r²SCAN than its usual form) and hcp Zn.", "Our list of phases has no other structure of this formula, so none was compared."], "values": {"formation_energy_eV_per_atom": 0.035, "energy_above_hull_meV_per_atom": 117, "cohesive_energy_eV_per_atom": 4.5, "band_gap_eV": 0.0, "states_at_fermi_level_per_eV_per_atom": 0.3, "unenhanced_sommerfeld_coefficient_mJ_per_K2_per_mol_of_atoms": 0.7, "density_g_per_cm3": 8.47, "volume_Å3_per_atom": 14.83, "magnetic_order": "none", "dimensions_of_bonding": 3, "is_polar": false, "nearest_neighbours_Å": {"Nb–Mn": 2.63, "Nb–Zn": 2.8}, "neighbours": {"Nb1": "8 Mn at 2.63 Å and 6 Nb (4 at 3.03 and 2 at 3.05 Å)", "Nb2": "4 Mn at 2.63 Å, 4 Zn at 2.80 Å and 5 Nb (4 at 3.03 and 1 at 3.05 Å)", "Mn": "8 Nb at 2.63 Å and 5 Mn (4 at 3.03 and 1 at 3.05 Å)", "Zn": "8 Nb at 2.80 Å and 4 Zn at 3.03 Å"}, "shortest_distances_of_other_pairs_Å": {"Mn–Zn": 3.32}, "lowest_mixture_of_other_formulas": [{"formula": "NbMn2", "space_group": "Ama2", "share_of_atoms": 0.5, "formation_energy_eV_per_atom": -0.037}, {"formula": "Nb6Zn7", "space_group": "R-3m", "share_of_atoms": 0.309, "formation_energy_eV_per_atom": -0.204, "structure_is_from": "the Materials Project"}, {"formula": "Nb", "share_of_atoms": 0.191}], "energy_above_that_mixture_meV_per_atom": 117}, "structure": {"cell": {"a": 3.031, "c": 9.685}, "sites": [["Nb", "1a", 0, 0, 0], ["Nb", "2g", 0, 0, 0.3146], ["Mn", "2h", 0.5, 0.5, 0.1573], ["Zn", "1d", 0.5, 0.5, 0.5]], "relaxed_in": "r²SCAN", "before_relaxation": {"source": "a calculated one from the Alexandria database", "space_group": "P4/mmm", "cell": {"a": 3.041, "c": 9.845}, "sites": [["Nb", "1a", 0, 0, 0], ["Nb", "2g", 0, 0, 0.3125], ["Mn", "2h", 0.5, 0.5, 0.1557], ["Zn", "1d", 0.5, 0.5, 0.5]]}}, "notes_on_the_results": {"notes": ["This is the lowest state found from 15 collinear starts. With the two compared states relaxed and with the full k-points, the best magnetic state is antiferromagnetic, with moments of up to 2.9 μB, and lies 151 meV per Mn higher."]}, "run_times": {"relaxation_and_ground_state": ["The learned potential PET-OMat, first guess at the structure, which DFT may not use (6 atoms): 9 s on 4 vCPUs (AMD EPYC).", "r²SCAN single point, 17 runs: from 7 s (6 atoms, 486 k-points, light settings) to 32 s (12 atoms, 256 k-points, spin-polarised, light settings) on 4 vCPUs, summing to 5.2 min.", "r²SCAN single point, 3 runs (12 atoms, spin-polarised): from 12 s (576 k-points) to 16 s (256 k-points, light settings) on 16 vCPUs (AMD EPYC), summing to 42 s.", "r²SCAN relaxation (6 atoms, 432 k-points, 7 steps): 11 s on 4 vCPUs (Intel Xeon).", "r²SCAN relaxation, 2 runs: 8 s (6 atoms, 972 k-points, 5 steps) and 17 s (12 atoms, 196 k-points, spin-polarised, 8 steps) on 16 vCPUs (AMD EPYC).", "r²SCAN single point, 3 runs (6 atoms, spin-polarised, light settings): from 27 s (484 k-points) to 29 s (512 k-points) on 4 vCPUs (Intel Xeon), summing to 85 s.", "r²SCAN single point with band energies (6 atoms, 486 k-points, bands at 234 k-points): 17 s on 4 vCPUs (Intel Xeon).", "Together these used 47 vCPU-minutes."]}}